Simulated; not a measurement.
{"formula": "RbAlO2", "space_group": "Fd-3m", "property": "spin–orbit splittings at the band edges", "method": {"name": "r²SCAN with spin–orbit coupling", "program": "dft", "known_error": "In our tests on 11 semiconductors with no atom heavier than tellurium, r²SCAN's split-off energies were typically 5% under the measured ones (in Carrier and Wei, arXiv:cond-mat/0403409), while its gaps are usually too narrow, and its spin splittings have had only one test against measurement (Sakano et al., arXiv:1205.3005)."}, "notes": ["The bands, and so the gap, were made self-consistent with spin–orbit coupling, with no atom moved.", "The crystal has an inversion, which with time reversal keeps every level twofold, so no band's spins are split.", "The remaining notes are on the crystal's structure and ground state.", "A real form can lie above another if it is made at high pressure or temperature. DFT can also misrank two forms, as r²SCAN puts rutile above anatase, and hcp Co above bcc.", "The gap in r²SCAN is typically 20 to 30% too narrow, by our tests."], "caution": "The crystal's structure or ground state is in some doubt; see the notes after the results.", "values": {"r²SCAN_gap_without_the_coupling_eV": 4.26, "r²SCAN_gap_with_the_coupling_eV": 4.26, "valence_top_at": "L", "conduction_bottom_at": "Γ", "valence_spin_splitting_meV": 0, "valence_spin_splitting_coefficient_α_eV_Å": 0, "conduction_spin_splitting_meV": 0, "conduction_spin_splitting_coefficient_α_eV_Å": 0}, "structure": {"origin_choice": 2, "cell": {"a": 8.024}, "sites": [["Rb", "8a", 0.125, 0.125, 0.125], ["Al", "8b", 0.375, 0.375, 0.375], ["O", "16d", 0.5, 0.5, 0.5]], "relaxed_in": "r²SCAN", "starting_structure": "a calculated one from the Materials Project"}, "ground_state": {"method": "r²SCAN", "program": "dft", "energy_above_hull_meV_per_atom": 22, "magnetic_order": "none"}, "notes_on_the_results": {"notes": ["Without the coupling, neither edge is a threefold level that lies clear of the other bands, so no split-off energy is given.", "The remaining notes are on the crystal's structure and ground state.", "The crystal lies 22 meV per atom above another structure of this formula, one from OQMD in space group Pbca."]}, "run_times": {"this_property": ["r²SCAN+SOC single point with band energies (8 atoms, 4×4×4 k-mesh, with a search for the band edges over many further k-points): 6 s on 16 vCPUs (AMD EPYC)."]}}